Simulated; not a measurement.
{"formula": "LaRhSbO6", "space_group": "P312", "property": "refractive index and optical absorption", "method": {"name": "r²SCAN by independent particles, moved to HSE06's gap, without excitons, local fields, phonons or spin–orbit coupling", "program": "dft", "known_error": "We have no test on magnets, and in our tests on 54 other crystals with direct gaps over 1.2 eV, it missed the refractive index measured below the gap by 3% on average."}, "notes": ["Spin–orbit coupling, which is left out, may change the gap and this spectrum.", "The onsets share the error of HSE06's gap. In our one test on a magnet of a 4d or 5d metal HSE06's gap was about 2 eV wider than the measured one, and in 44 magnetic insulators of 3d metals it missed by 0.7 eV on average.", "The remaining notes are on the crystal's structure and ground state.", "The magnetic orders were compared without spin–orbit coupling, which is strong on Rh, and can change which is lowest.", "r²SCAN can choose the wrong magnetic order, or give one to a crystal that really has none."], "caution": "Some of these results are doubtful; see the notes after them.", "structure": {"cell": {"a": 5.247, "c": 5.215}, "sites": [["La", "1a", 0, 0, 0], ["Rh", "1d", "1/3", "2/3", 0.5], ["Sb", "1f", "2/3", "1/3", 0.5], ["O", "6l", -0.0002, 0.3676, 0.2896]], "relaxed_in": "r²SCAN", "starting_structure": "a calculated one, made by putting other elements into a structure from the Materials Project or the Crystallography Open Database and relaxing it with the learned potential PET-OMat"}, "values": {"refractive_index_at_long_wavelengths": 2.24, "electronic_permittivity": 5.0, "refractive_index_at_589_nm": 2.62, "refractive_index_at_589_nm_by_polarisation": {"across c": 2.75, "along c": 2.35}, "birefringence_at_long_wavelengths": 0.232, "birefringence_at_589_nm": 0.897, "abbe_number": null, "onset_of_direct_absorption_at_1_per_μm_eV": 1.81, "onset_above_band_gap_eV": 0.1, "onset_of_direct_absorption_at_10_per_μm_eV": 2.01, "direct_absorption_at_589_nm_per_μm": 26, "efficiency_of_an_ideal_solar_cell_0.5_μm_thick_by_direct_absorption_percent": 19.2}, "ground_state": {"method": "r²SCAN", "program": "dft", "energy_above_hull_meV_per_atom": 41, "magnetic_order": "ferromagnetic", "kind_of_order_is_decided_in_this_method": false}, "notes_on_the_results": {"notes": ["Every transition is moved up by 1.45 eV, which makes the least direct gap 1.79 eV, as in HSE06. The band gap in HSE06 is 1.71 eV, and without phonons nothing is absorbed between the two.", "The transition across r²SCAN's least direct gap, at M, is forbidden or nearly so: its Kane energy 2|p|²/m is under 0.01 eV. No transition at that point up to 3.0 eV higher has a mean Kane energy of 1 eV.", "The polarisations' onsets lie close together: their spread, from where one reaches 1 per μm to where all do, is 0.02 eV.", "Up to 9 eV, the mean ε₂, smoothed, has 5 peaks, of which the lowest in energy and the most prominent are 4.2 at 2.1 eV, 1.7 at 3.8 eV, 6.4 at 6.5 eV and 5.8 at 7.7 eV.", "Light of 589 nm lies above the direct gap, so the index there is the real part of a complex one, which we haven't tested and which can change fast with the wavelength. The mean index doesn't rise from 656 nm to 486, where it is 2.77 and 1.75, so it has no Abbe number.", "Sunlight (AM1.5G) offers 22.1 mA/cm² above the band gap of 1.71 eV, of which a film 500 nm thick on a mirror, with no reflection at its front, absorbs 14.8 by direct transitions. With only the radiative loss of a perfect absorber with that gap, a film's efficiency would be 19.2%. That is as uncertain as the absorption near the edge.", "The shift exceeds the gap that it corrects, so the strength of the absorption near the edge is uncertain. Where that absorption is strong, the index is uncertain too, even at long wavelengths. In a magnet one shift for all transitions is crude, and those within an ion's own shell, which colour many such crystals, are missing. Its magnetic order, with its orbitals, has less symmetry than the given structure, and so adds to any difference between polarisations. Domains, or warmth, would average that part out. If p, d or f levels of Sb form a band edge, spin–orbit coupling mixes them, which can brighten a weak or forbidden transition, though not one that parity forbids. r²SCAN misplaces the f levels of La, so the transitions from or to them are unreliable.", "The order of its spins splits polarisations that the given structure makes alike, so the spread of the onsets is unsure, and the birefringence may owe something to that order.", "HSE06 can hold up moments and open a false gap in a compound of a 4d or 5d metal that is really a metal, as many ruthenates and molybdates are.", "The remaining notes are on the crystal's structure and ground state.", "The magnetic order is undecided, since the lowest states are too close to rank with confidence.", "A distortion to a lower symmetry strains the crystal by up to 1.2% and shifts atoms by up to 0.05 Å, which is averaged out in the structure that is given.", "Without a U, the gap in r²SCAN of a compound with moments on an open d shell can be several times too narrow."]}, "run_times": {"this_property": ["HSE06 single point (9 atoms, 4×4×4 k-mesh, spin-polarised): 43 s on 16 vCPUs (AMD EPYC).", "r²SCAN single point with independent-particle optics, 2 runs (9 atoms, 300 k-points, spin-polarised): 34 s (1 k-point for the optics, 29 empty bands) and 2.8 min (45 empty bands) on 16 vCPUs (AMD EPYC).", "Together these used 65 vCPU-minutes."]}}